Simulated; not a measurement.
{"property": "binding energies and charge levels of a defect pair", "host": "θ-Al₂O₃", "formula": "Al2O3", "space_group": "C2/m", "defect": "Hf on a site of Al next to an interstitial H", "symbol": "Hf_Al–H_i", "method": "The defects' values and the gaps are calculated by DFT, and not measured. The main ones are the hybrid HSE06's, with PBE0's and r²SCAN's beside them where those were obtained. The program is the DFT code, a plane-wave PAW code, at 420 eV, with one mean-value k-point in each supercell. In every functional the cell is held at r²SCAN's lattice, and the host's sites and the distances between them are r²SCAN's. At each charge r²SCAN relaxed many starts in the small cell (sites, bonds made or broken, spins and random moves), and the best of those in the main cell. HSE06 then relaxed the best few at the charges that might be stable, with further starts where a carrier might settle on one atom. PBE0, whose gap is wider, relaxed HSE06's lowest states again. Charged cells have Kumagai and Oba's correction (Phys. Rev. B 89, 195205), by our own code, with the static permittivity. Band edges are the perfect crystal's in the same functional, a hybrid's from a coarse mesh plus r²SCAN's change to a fine one, and they aren't shifted to the measured gap. As a check of the size, r²SCAN's lowest structures were relaxed again in the large cell. There is no spin–orbit coupling, dispersion term or vibrational energy. Each run's spin is collinear and fixed. Open shells with no net spin were tried only on dangling bonds in a covalent crystal, or where some moments had turned over by themselves. Holes on separate anions were mostly tried only with parallel spins, so their net spin is undecided.", "known_error": "Against 60 measured levels of pairs, most of them in Si and none a deep one in an oxide, this method's HSE06 missed by 0.09 eV on average and by at most 0.42, so close levels or spins may be in the wrong order, and 14 of the 60 came out metastable or at or beyond a band's edge. Against 18 measured binding energies HSE06 missed by 0.21 eV on average and by at most 0.74, nearly always binding too strongly. Other functionals' values weren't checked against measurements. Levels in wide-gap oxides and nitrides are probably less sure, since they move with the share of exact exchange. The large cell moved about 95% of r²SCAN's levels and bindings by 0.09 eV or less, though it tends to move a layered host's further. Searching 61 defects again, with three times the random moves, found a lower state in HSE06 for 5 of them, by 0.2 to 0.5 eV, and at 7 of 183 stable charges.", "definitions": "The two parts are nearest neighbours of their kinds of site, and an interstitial lies beside its partner or on an atom beside it. A binding energy is the separate parts' energy less the pair's, so it's positive where they attract. At a fixed charge the parts share it in the cheapest way that their counted states allow, which may leave a hole (h⁺) or an electron (e⁻) to the crystal. At a given Fermi level each has its own stable charge, and electrons come and go at that level. A neutral defect is the lowest of its neutral state and its charged ones with their carriers given to the crystal, at the band's edge or self-trapped. Each charge has the lowest sites, shape and spin that were found for it, so a level may join states on unlike sites. Levels are thermodynamic. Stable charges, structures and unlabelled values are HSE06's. A level at or just beyond an edge is of a localised state, and may lie inside the real gap, above all where HSE06's is too narrow. Another functional's values are for the same charges, from its own valence band, and may lie outside its own gap. They're left out where no such state was obtained in it, or its lowest isn't counted. A state isn't counted if a carrier has over 30% of its weight spread on the far half of the atoms, so shallow, hydrogen-like levels are missing, and such a donor or acceptor shows as charged across the gap. Nor is one in which the host breaks down at an extreme charge, by joining its anions with more holes than the parts bring or by further atoms leaving their sites, though most that have a milder charge's shape do count, as do most pairs with v_O at +2. Such states weren't searched in full. A state's energy is its cell's less the perfect cell's, with its electrons exchanged at the valence band's top and no reservoir for its atoms. Its nearest atoms are in Å from its middle. An atom's moment is the spin in its share of the cell, which can be a neighbour's dangling bond's. A small v is a vacancy.", "notes_with_values_in_HSE06_unless_they_name_another_method": [], "band_gap_eV": {"HSE06": 6.57, "PBE0": 7.32, "r2SCAN": 5.55}, "binding_energies": {"at_fixed_charge": [{"reaction": "Hf_Al(+1) + H_i(+1) → Hf_Al–H_i(+2)", "binding_eV": {"HSE06": -0.55, "PBE0": -0.55, "r2SCAN": -0.56, "r2SCAN_in_the_large_cell": -0.54}}, {"reaction": "Hf_Al(+1) + H_i(-1) → Hf_Al–H_i(0)", "binding_eV": {"HSE06": 1.28, "PBE0": 1.28, "r2SCAN": 1.31, "r2SCAN_in_the_large_cell": 1.3}}, {"reaction": "Hf_Al(0) + H_i(-1) → Hf_Al–H_i(-1)", "binding_eV": {"HSE06": 0.79, "PBE0": 0.79, "r2SCAN": 0.79, "r2SCAN_in_the_large_cell": 0.78}}, {"reaction": "Hf_Al(-1) + H_i(-1) → Hf_Al–H_i(-2)", "binding_eV": {"HSE06": 0.1, "PBE0": 0.1, "r2SCAN": 0.08, "r2SCAN_in_the_large_cell": 0.11}}], "by_fermi_level_in_HSE06": [{"fermi_level": "the valence band's top", "reaction": "Hf_Al(+1) + H_i(+1) → Hf_Al–H_i(+2)", "binding_eV": {"HSE06": -0.55}}, {"fermi_level": "mid-gap", "reaction": "Hf_Al(+1) + H_i(+1) → Hf_Al–H_i(+2)", "binding_eV": {"HSE06": -0.55}}, {"fermi_level": "the conduction band's bottom", "reaction": "Hf_Al(-1) + H_i(-1) → Hf_Al–H_i(-2)", "binding_eV": {"HSE06": 0.1}}], "between_neutral_defects_in_HSE06": {"binding_eV": {"HSE06": 3.66}, "with_their_carriers_in_the_crystal": []}}, "stable_charges_in_HSE06": [2, 0, -1, -2], "charge_transition_levels": [{"transition": "(+2/0)", "above_valence_band_eV": {"HSE06": 3.43, "PBE0": 3.82, "r2SCAN": 2.53, "r2SCAN_in_the_large_cell": 2.53}, "below_conduction_band_in_HSE06_eV": 3.14}, {"transition": "(0/-1)", "above_valence_band_eV": {"HSE06": 6.15, "PBE0": 6.55, "r2SCAN": 5.28, "r2SCAN_in_the_large_cell": 5.28}, "below_conduction_band_in_HSE06_eV": 0.42}, {"transition": "(-1/-2)", "above_valence_band_eV": {"HSE06": 6.5, "PBE0": 6.9, "r2SCAN": 5.75, "r2SCAN_in_the_large_cell": 5.71}, "below_conduction_band_in_HSE06_eV": 0.07}], "levels_of_metastable_charges_between": [{"transition": "(+2/+1)", "above_valence_band_eV": {"HSE06": 4.67, "r2SCAN": 3.69}, "below_conduction_band_in_HSE06_eV": 1.9}, {"transition": "(+1/0)", "above_valence_band_eV": {"HSE06": 2.18, "r2SCAN": 1.36}, "below_conduction_band_in_HSE06_eV": 4.39}], "parts_alone": {"Hf_Al": {"stable_charges_in_HSE06": [1, 0, -1], "charge_transition_levels": [{"transition": "(+1/0)", "above_valence_band_eV": {"HSE06": 5.65, "PBE0": 6.05, "r2SCAN": 4.76, "r2SCAN_in_the_large_cell": 4.77}, "below_conduction_band_in_HSE06_eV": 0.91}, {"transition": "(0/-1)", "above_valence_band_eV": {"HSE06": 5.82, "PBE0": 6.21, "r2SCAN": 5.04, "r2SCAN_in_the_large_cell": 5.04}, "below_conduction_band_in_HSE06_eV": 0.75}]}, "H_i": {"stable_charges_in_HSE06": [1, -1], "charge_transition_levels": [{"transition": "(+1/-1)", "above_valence_band_eV": {"HSE06": 4.34, "PBE0": 4.74, "r2SCAN": 3.46, "r2SCAN_in_the_large_cell": 3.46}, "below_conduction_band_in_HSE06_eV": 2.23}], "levels_of_metastable_charges_between": [{"transition": "(+1/0)", "above_valence_band_eV": {"HSE06": 5.41, "r2SCAN": 4.41}, "below_conduction_band_in_HSE06_eV": 1.15}, {"transition": "(0/-1)", "above_valence_band_eV": {"HSE06": 3.27, "r2SCAN": 2.51}, "below_conduction_band_in_HSE06_eV": 3.3}]}}, "states": [{"method": "HSE06", "charge": 2, "stable_for_fermi_levels_eV": [0.0, 3.43], "net_spin_μB": 0, "structure": "One Hf lies on a 6-fold site of Al, with 6 O at 1.99 to 2.13 Å. One H lies between the sites, with 1 O at 0.96 Å. Those two atoms are 2.80 Å apart.", "energy_eV": {"HSE06": -15205.131}, "of_which_Kumagai_Oba_correction_eV": 1.197, "nearest_atoms": ["Hf 0.92 0.00 -1.06", "H -0.92 0.00 1.06", "O -1.88 0.00 1.13", "O 2.87 0.00 -0.68", "O 0.47 -1.55 0.16", "O 0.47 1.55 0.16", "O 0.97 1.53 -2.49", "O 0.98 -1.54 -2.49", "O -1.09 0.00 -1.75", "Al -2.46 -0.01 -0.63", "O -0.40 1.43 2.99", "O -0.40 -1.43 2.99", "Al -2.25 1.54 2.47", "Al -2.26 -1.54 2.47", "Al 0.98 -1.50 1.86", "Al 0.98 1.51 1.86"], "next_state_found": {"method": "HSE06", "higher_by_eV": {"HSE06": 0.09}, "net_spin_μB": 0, "structure": "One H lies between the sites, with 1 O at 1.03 Å. One Hf lies on a 6-fold site of Al, with 6 O at 1.98 to 2.16 Å. Those two atoms are 2.64 Å apart."}}, {"method": "HSE06", "charge": 1, "stable_for_fermi_levels_eV": null, "net_spin_μB": 1, "structure": "One Hf lies on a 6-fold site of Al, with 6 O at 2.02 to 2.22 Å and 1 H at 2.48 Å. One H lies between the sites, with 1 O at 1.08 Å. Those two atoms are 2.48 Å apart. Its largest moments, in μB, are 0.34 on H, 0.19 on Hf and 0.12 on O.", "energy_eV": {"HSE06": -15200.459}, "of_which_Kumagai_Oba_correction_eV": 0.409}, {"method": "HSE06", "charge": 0, "stable_for_fermi_levels_eV": [3.43, 6.15], "net_spin_μB": 0, "structure": "One Hf lies 0.30 Å from a 6-fold site of Al, with 1 H at 1.97 Å and 6 O at 2.01 to 2.26 Å. One H lies between the sites, with 2 Al at 1.79 to 1.80 Å, 1 Hf at 1.97 Å and 3 O at 2.10 to 2.14 Å. Those two atoms are 1.97 Å apart.", "energy_eV": {"HSE06": -15198.275}, "of_which_Kumagai_Oba_correction_eV": 0, "nearest_atoms": ["Hf 0.34 0.00 -0.92", "H -0.34 0.00 0.92", "Al 0.51 1.40 1.66", "Al 0.51 -1.40 1.66", "O 0.16 1.80 -0.04", "O 0.17 -1.80 -0.04", "O 2.39 0.00 -0.81", "O -1.53 0.00 -1.80", "O -2.47 0.00 1.12", "O 1.59 0.00 1.95", "O 0.56 1.51 -2.58", "O 0.56 -1.52 -2.58", "O -0.79 1.45 2.90", "O -0.79 -1.45 2.90"], "next_state_found": {"method": "HSE06", "higher_by_eV": {"HSE06": 0.53}, "net_spin_μB": 0, "structure": "One Hf lies on a 6-fold site of Al, with 1 H at 1.81 Å and 6 O at 2.03 to 2.21 Å. One H lies between the sites, with 1 Al at 1.77 Å, 1 Hf at 1.81 Å and 1 O at 1.97 Å. Those two atoms are 1.81 Å apart."}}, {"method": "HSE06", "charge": -1, "stable_for_fermi_levels_eV": [6.15, 6.5], "net_spin_μB": 1, "structure": "One H lies between the sites, with 2 Al at 1.77 Å and 1 Hf at 1.96 Å. One Hf lies 0.38 Å from a 6-fold site of Al, with 1 H at 1.96 Å and 6 O at 2.04 to 2.30 Å. Those two atoms are 1.96 Å apart. Its largest moments, in μB, are 0.34 on Hf, 0.20 on Al, 0.11 on H and 0.10 on O.", "energy_eV": {"HSE06": -15192.129}, "of_which_Kumagai_Oba_correction_eV": -0.021, "nearest_atoms": ["H 0.27 0.00 -0.94", "Hf -0.27 0.00 0.94", "Al -0.60 -1.37 -1.63", "Al -0.60 1.37 -1.64", "O -0.26 -1.83 0.05", "O -0.26 1.83 0.04", "O 1.50 0.00 2.08", "O -2.43 0.00 0.78", "O -1.69 0.00 -2.00", "O 2.48 0.00 -1.19", "O -0.63 1.54 2.62", "O -0.63 -1.54 2.62", "O 0.70 -1.45 -2.89", "O 0.70 1.46 -2.89", "Al 2.59 0.00 0.57"], "next_state_found": {"method": "HSE06", "higher_by_eV": {"HSE06": 0.49}, "net_spin_μB": 1, "structure": "One Hf lies 0.32 Å from a 6-fold site of Al, with 1 H at 1.80 Å and 6 O at 2.06 to 2.29 Å. One H lies between the sites, with 1 Al at 1.72 Å, 1 Hf at 1.80 Å and 1 O at 1.96 Å. Those two atoms are 1.80 Å apart. Its largest moments, in μB, are 0.31 on Hf and 0.16 on H."}}, {"method": "HSE06", "charge": -2, "stable_for_fermi_levels_eV": [6.5, 6.57], "net_spin_μB": 0, "structure": "One H lies between the sites, with 2 Al at 1.76 Å and 1 Hf at 1.97 Å. One Hf lies 0.49 Å from a 6-fold site of Al, with 1 H at 1.97 Å and 6 O at 2.04 to 2.36 Å. Those two atoms are 1.97 Å apart.", "energy_eV": {"HSE06": -15185.628}, "of_which_Kumagai_Oba_correction_eV": 0.357, "nearest_atoms": ["H 0.22 0.00 -0.96", "Hf -0.22 0.00 0.96", "Al -0.68 -1.36 -1.60", "Al -0.69 1.36 -1.61", "O -0.40 -1.83 0.07", "O -0.41 1.83 0.06", "O 1.41 0.00 2.27", "O -1.78 0.00 -2.00", "O -2.51 0.00 0.79", "O -0.72 1.55 2.66", "O -0.72 -1.56 2.67", "O 2.57 0.00 -1.26", "O 0.62 -1.45 -2.88", "O 0.62 1.46 -2.88"], "next_state_found": {"method": "HSE06", "higher_by_eV": {"HSE06": 0.08}, "net_spin_μB": 0, "structure": "One H lies between the sites, with 2 Al at 1.68 to 1.87 Å. One Hf lies 0.43 Å from a 6-fold site of Al, with 6 O at 2.03 to 2.43 Å and 1 H at 2.17 Å. Those two atoms are 2.17 Å apart."}}, {"method": "HSE06", "charge": -3, "stable_for_fermi_levels_eV": null, "net_spin_μB": 1, "structure": "One H lies between the sites, with 2 Al at 1.68 to 1.85 Å. One Hf lies 0.53 Å from a 6-fold site of Al, with 6 O at 2.05 to 2.46 Å and 1 H at 2.06 Å. Those two atoms are 2.06 Å apart. Its largest moments, in μB, are 0.31 on Hf and 0.23 on Al.", "energy_eV": {"HSE06": -15178.228}, "of_which_Kumagai_Oba_correction_eV": 1.085}], "search": {"charges_tried": [-4, -3, -2, -1, 0, 1, 2], "r2SCAN_relaxations_in_the_small_cell": 437, "r2SCAN_relaxations_in_the_main_cell": 52, "HSE06_relaxations": 19}, "host_crystal": {"lattice": "relaxed in r²SCAN", "primitive_cell_Å": ["0.0000 2.9092 0.0000", "-1.3529 0.0000 5.4543", "5.9033 -1.4546 -0.0127"], "atoms_Å": ["Al 0.6674 0.0000 1.6106", "Al 3.8830 1.4546 3.8310", "Al 3.7904 0.0000 0.9883", "Al 0.7599 1.4546 4.4533", "O 1.0732 0.0000 3.3170", "O 3.4771 1.4546 2.1246", "O 1.9574 0.0000 0.3608", "O 2.5929 1.4546 5.0808", "O 4.8216 0.0000 4.1177", "O -0.2713 1.4546 1.3239"], "static_permittivity_in_r2SCAN_xx_yy_zz": [8.1, 8.5, 8.4], "supercells": {"small": {"atoms": 100, "nearest_image_Å": 10.2}, "main": {"atoms": 190, "nearest_image_Å": 12.9, "matrix": [[4, -1, 0], [1, -1, -2], [3, 2, 1]], "k_point": [0.188, 0.353, 0.25]}, "large": {"atoms": 380, "nearest_image_Å": 16.2}}}, "run_times": ["search of many r²SCAN relaxations, four at a time, in the small cell, 11 runs (100 to 101 atoms): 676 to 1,721 s each on 16 vCPUs (AMD EPYC).", "r²SCAN relaxation, in the main cell, 53 runs: 33 to 271 s each on 8 vCPUs (AMD EPYC, Intel Xeon).", "HSE06 band edges, in the primitive cell (10 atoms): 11 s on 32 vCPUs (AMD EPYC).", "r²SCAN band edges, in the primitive cell, 2 runs (10 atoms): 6 to 38 s each on 32 vCPUs (AMD EPYC).", "HSE06 relaxation, in the main cell, 20 runs: 5 to 18 s each on one H100.", "r²SCAN relaxation, in the large cell, 5 runs: 4 to 10 s each on one H100.", "PBE0 relaxation, in the main cell, 5 runs: 5 to 8 s each on one H100.", "PBE0 band edges, in the primitive cell (10 atoms): 12 s on 32 vCPUs (AMD EPYC)."]}